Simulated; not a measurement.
{"formula": "C20H20Cl2MnN4O2", "space_group": "P-1", "property": "magnetocrystalline anisotropy and orbital moments", "method": {"name": "r²SCAN with spin–orbit coupling, in the projected form, by second variation", "program": "dft", "known_error": "On insulators with first-row d³ or high-spin d⁵ ions in our tests, it missed the measured anisotropy by up to 0.35 meV per magnetic atom. On eight of those in the DFT code, second variation missed by up to 0.13 meV, which was half of that crystal's measured value, and gave the wrong sign for one with a tiny anisotropy. r²SCAN has no unique form for spins that can tilt. On 60 random magnets with small cells, in the DFT code but with older PAW data and coarser k-meshes, the spin–orbit part in its multicollinear form, which we trust less, differed from the projected form's by a median of 21%, and had the other sign for 6. In the projected form, second variation came within 10% of self-consistent runs for 56 of the 58 of those that had both."}, "notes": ["The anisotropy is for 0 K, and includes the dipolar energy. We haven't tested the orbital moments against measurements.", "The remaining notes are on the crystal's structure and ground state.", "Without a U, the gap in r²SCAN+rVV10 of a compound with moments on an open d shell can be several times too narrow.", "r²SCAN+rVV10 can choose the wrong magnetic order, or give one to a crystal that really has none."], "structure": {"cell": {"a": 6.654, "b": 8.466, "c": 8.891, "alpha": 83.54, "beta": 75.66, "gamma": 79.24}, "sites": [["N", "2i", 0.0855, 0.8323, 0.8106], ["N", "2i", 0.2703, 0.5634, 0.3043], ["H", "2i", 0.0706, 0.6352, 0.9675], ["H", "2i", 0.1102, 1.0141, 0.6363], ["H", "2i", 0.1787, 0.4346, 0.7708], ["H", "2i", 0.2098, 0.8316, 0.421], ["H", "2i", 0.2191, 0.752, 0.2051], ["H", "2i", 0.2961, 0.2853, 0.6046], ["H", "2i", 0.3548, 0.8793, 0.1146], ["H", "2i", 0.3344, 0.5195, 0.0738], ["H", "2i", 0.3994, 0.1029, 0.3897], ["H", "2i", 0.421, 0.2212, 0.1167], ["Mn", "1a", 0, 0, 0], ["C", "2i", 0.1057, 0.6734, 0.8445], ["C", "2i", 0.1236, 0.8845, 0.66], ["C", "2i", 0.1636, 0.5616, 0.7328], ["C", "2i", 0.179, 0.7821, 0.5405], ["C", "2i", 0.1996, 0.6153, 0.5755], ["C", "2i", 0.2591, 0.5011, 0.4518], ["C", "2i", 0.3033, 0.335, 0.486], ["C", "2i", 0.3282, 0.4631, 0.1904], ["C", "2i", 0.3622, 0.2323, 0.3659], ["C", "2i", 0.3768, 0.2967, 0.2141], ["O", "2i", 0.2159, 0.8495, 0.1314], ["Cl", "2i", 0.3093, 0.1348, 0.8639]], "relaxed_in": "r²SCAN+rVV10", "starting_structure": "a measured one from the Crystallography Open Database"}, "values": {"anisotropy_constant_MJ_per_m3": 0.0031, "anisotropy_energy_meV_per_magnetic_atom": 0.0092, "easy_axis": "[0.80 −0.52 1]", "hard_axis": "[1 0.43 −0.42]", "direction_is_clear_of_the_known_error": false, "orbital_moments_μB": {"spins along [0.80 −0.52 1]": {"Mn": 0.003}, "spins along [−0.68 1 0.59]": {"Mn": 0.003}}}, "ground_state": {"method": "r²SCAN+rVV10", "program": "dft", "energy_above_hull_meV_per_atom": 184, "magnetic_order": "antiferromagnetic"}, "notes_on_the_results": {"notes": ["In the calculated order, spins are opposed in all of the Mn–Mn pairs at 6.65 Å and in all at 8.47 Å. The real crystal's pattern can be another.", "Spin–orbit coupling is added to the collinear state by second variation. In r²SCAN the spin moments within atomic spheres are Mn ±4.25, Cl ±0.03 μB. Without spin–orbit coupling, and on a rough k-mesh, the gap is about 1.3 eV.", "The easiest direction comes out as [0.80 −0.52 1]. Spins along [−0.68 1 0.59] cost 0.0092 meV per magnetic atom more, and along [1 0.43 −0.42], the hardest, 0.1250. The barrier between the first two is K = 0.0031 MJ/m³. K is less than semilocal functionals usually miss by in an insulator, so which direction is easier isn't settled.", "In meV per magnetic atom, the energy along [−0.68 1 0.59] less that along [0.80 −0.52 1] is made of +0.0070 from spin–orbit coupling in second variation and +0.0022 from the dipolar fields between the atoms (without a sample's shape). Half the change in each element's spin–orbit energy is N −0.0017, H +0.0000, Mn +0.0067, C −0.0004, O −0.0024, Cl +0.0046. That splits what two elements cause together equally between them, and would add up to the first part if second order were exact.", "Orbital moments are means over a site's atoms, projected on orthogonalised (Löwdin) atomic orbitals, in second variation, and positive where parallel to the atom's spin.", "The dipolar part is summed over the spin density of the run without spin–orbit coupling. It leaves out each atom's field on itself, taking an atom to be all the points that lie nearest to it. With touching spheres as the atoms, it would be +0.0007 meV per magnetic atom, in place of +0.0022.", "In its projected form, r²SCAN sees the spin density only along the direction that is being tested, so a tilt of the spins away from that direction has no exchange field.", "The finest k-mesh has 96 points, with a smearing of 0.05 eV. The directions are compared by their free energies at that smearing. The PAW data and the cutoff, of 594 eV, are the defaults of the DFT code.", "The remaining notes are on the crystal's structure and ground state.", "Its volume ends 6% smaller than in the measured structure from which it began. The calculation leaves out thermal and zero-point expansion."]}, "run_times": {"this_property": ["r²SCAN single point (98 atoms, 12 k-points, spin-polarised): 31 s on 16 vCPUs (Intel Xeon).", "NumPy and SciPy, dipolar sum over the spin density: 73 s on 16 vCPUs (Intel Xeon).", "r²SCAN single point with force-theorem magnetic anisotropy, continued from the converged state, 2 runs (98 atoms, 12 k-points, spin-polarised): 65 s and 3.6 min (96-point k-mesh for the non-self-consistent bands) on 16 vCPUs (Intel Xeon).", "Together these used 1.7 vCPU-hours."]}}